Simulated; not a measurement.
{"formula": "SiC", "space_group": "R3m", "property": "electric field gradients and quadrupole couplings", "method": {"name": "r²SCAN", "program": "our DFT code", "known_error": "In our tests on 74 crystals, 83 quadrupole couplings of various elements lay typically 10% from the measured ones, and within 25% four times in five, though small ones can be far off."}, "notes": ["The gradients are for atoms at rest. Vzz is the tensor's principal value of largest size. A site's number counts its element's sites in the structure's order.", "The remaining notes are on the crystal's structure and ground state.", "The gap in r²SCAN is typically 20 to 30% too narrow, by our tests."], "caution": "The crystal's structure or ground state is in some doubt; see the notes after the results.", "structure": {"cell": {"a": 3.078, "c": 68.004}, "sites": [["Si", "3a", 0, 0, 0], ["Si", "3a", 0, 0, 0.0741], ["Si", "3a", 0, 0, 0.1482], ["Si", "3a", 0, 0, 0.2223], ["Si", "3a", 0, 0, 0.2963], ["Si", "3a", 0, 0, 0.4445], ["Si", "3a", 0, 0, 0.5926], ["Si", "3a", 0, 0, 0.7037], ["Si", "3a", 0, 0, 0.8519], ["C", "3a", 0, 0, 0.0278], ["C", "3a", 0, 0, 0.1019], ["C", "3a", 0, 0, 0.1759], ["C", "3a", 0, 0, 0.25], ["C", "3a", 0, 0, 0.3241], ["C", "3a", 0, 0, 0.4723], ["C", "3a", 0, 0, 0.6205], ["C", "3a", 0, 0, 0.7316], ["C", "3a", 0, 0, 0.8797]], "relaxed_in": "r²SCAN", "starting_structure": "a measured one from the Crystallography Open Database"}, "values": {"sites": {"Si1": {"Vzz_1e21_V_per_m2": 0.24, "asymmetry": 0.0}, "Si2": {"Vzz_1e21_V_per_m2": 0.35, "asymmetry": 0.0}, "Si3": {"Vzz_1e21_V_per_m2": 0.35, "asymmetry": 0.0}, "Si4": {"Vzz_1e21_V_per_m2": 0.35, "asymmetry": 0.0}, "Si5": {"Vzz_1e21_V_per_m2": 0.31, "asymmetry": 0.0}, "Si6": {"Vzz_1e21_V_per_m2": -0.016, "asymmetry": 0.0}, "Si7": {"Vzz_1e21_V_per_m2": -0.019, "asymmetry": 0.0}, "Si8": {"Vzz_1e21_V_per_m2": -0.01, "asymmetry": 0.0}, "Si9": {"Vzz_1e21_V_per_m2": -0.017, "asymmetry": 0.0}, "C1": {"Vzz_1e21_V_per_m2": 0.042, "asymmetry": 0.0, "Vzz_axis": "along c (towards a neighbouring Si)"}, "C2": {"Vzz_1e21_V_per_m2": 0.046, "asymmetry": 0.0, "Vzz_axis": "along c (towards a neighbouring Si)"}, "C3": {"Vzz_1e21_V_per_m2": 0.044, "asymmetry": 0.0, "Vzz_axis": "along c (towards a neighbouring Si)"}, "C4": {"Vzz_1e21_V_per_m2": 0.046, "asymmetry": 0.0, "Vzz_axis": "along c (towards a neighbouring Si)"}, "C5": {"Vzz_1e21_V_per_m2": 0.012, "asymmetry": 0.0, "Vzz_axis": "along c (towards a neighbouring Si)"}, "C6": {"Vzz_1e21_V_per_m2": 0.2, "asymmetry": 0.0, "Vzz_axis": "along c (towards a neighbouring Si)"}, "C7": {"Vzz_1e21_V_per_m2": 0.2, "asymmetry": 0.0, "Vzz_axis": "along c (towards a neighbouring Si)"}, "C8": {"Vzz_1e21_V_per_m2": 0.2, "asymmetry": 0.0, "Vzz_axis": "along c (towards a neighbouring Si)"}, "C9": {"Vzz_1e21_V_per_m2": 0.2, "asymmetry": 0.0, "Vzz_axis": "along c (towards a neighbouring Si)"}}}, "ground_state": {"method": "r²SCAN", "program": "our DFT code", "energy_above_hull_meV_per_atom": 0, "magnetic_order": "none"}, "notes_on_the_results": {"notes": ["By Löwdin's projections, C6's p orbital along the axis of Vzz holds 1.27 electrons, and the two across it 1.29 each on average; C8's p orbital along the axis of Vzz holds 1.27 electrons, and the two across it 1.29 each on average; C9's p orbital along the axis of Vzz holds 1.27 electrons, and the two across it 1.29 each on average. These counts move charge from anions to cations, so they compare only between sites with like neighbours, and to about 0.03 electron. In our tests an imbalance of under 0.2 electron followed the gradient poorly.", "The remaining notes are on the crystal's structure and ground state.", "Another structure of this formula is level with the crystal within the error of its estimate. The estimate rests on a stored DFT result in VASP's r²SCAN, shifted by a fit to the scale of our DFT code's r²SCAN. Only the shift depends on a structure that a learned potential relaxed."]}, "run_times": {"this_property": ["Our DFT code, r²SCAN single point with electric field gradients (18 atoms, 256 k-points): 8 s on 4 vCPUs (AMD EPYC).", "Our DFT code, r²SCAN single point (18 atoms, 256 k-points): 18 s on 4 vCPUs (AMD EPYC).", "Together these used 1.7 vCPU-minutes."]}}